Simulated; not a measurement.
{"formula": "La2AgZn", "space_group": "Pmm2", "property": "relaxed structure and formation energy", "method": {"name": "r²SCAN", "program": "dft", "known_error": "On alloys and other crystals with few anions or none in our tests, it missed measured formation enthalpies by 0.05 eV per atom and volumes by 1.5% on average. Its competing phases and elements may have used any of our builds. Put on one zero, their energies agreed within 0.13 meV per atom in nine of ten, but about one magnetic run in fifty ended in another state."}, "notes": ["A learned potential took the relaxation's first steps, and DFT finished it. No distortion of lower symmetry was looked for, except any that an order of spins or orbitals brings, so the crystal may be unstable against one.", "The hull is built from a list of measured and predicted phases of these elements, in the same method. Most of those were relaxed by a learned potential and then loosely by DFT, which in a few left the potential's cell as it was.", "In our tests the cohesive energies of 22 transition metals missed by 0.4 eV per atom on average, and a compound carries its elements' errors in proportion.", "The states at the Fermi level are averaged over about 0.1 eV.", "A label such as La1 counts that element's sites, in the structure's order.", "The formation energy is relative to double hcp La, fcc Ag and hcp Zn."], "structure": {"cell": {"a": 3.762, "b": 5.089, "c": 5.52}, "sites": [["La", "1a", 0, 0, 0], ["La", "1b", 0, 0.5, 0.4185], ["Ag", "1c", 0.5, 0, 0.5371], ["Zn", "1d", 0.5, 0.5, 0.8932]], "relaxed_in": "r²SCAN", "before_relaxation": {"source": "a calculated one from the Alexandria database", "space_group": "Pmm2", "cell": {"a": 3.771, "b": 5.186, "c": 5.493}, "sites": [["La", "1a", 0, 0, 0], ["La", "1b", 0, 0.5, 0.4299], ["Ag", "1c", 0.5, 0, 0.5298], ["Zn", "1d", 0.5, 0.5, 0.9113]]}}, "values": {"formation_energy_eV_per_atom": -0.294, "energy_above_hull_meV_per_atom": 7, "cohesive_energy_eV_per_atom": 3.34, "band_gap_eV": 0.0, "states_at_fermi_level_per_eV_per_atom": 0.68, "unenhanced_sommerfeld_coefficient_mJ_per_K2_per_mol_of_atoms": 1.59, "density_g_per_cm3": 7.09, "volume_Å3_per_atom": 26.42, "magnetic_order": "none", "dimensions_of_bonding": 3, "is_polar": true, "nearest_neighbours_Å": {"La–Ag": 3.17, "Ag–Zn": 3.22, "La–Zn": 3.22}, "neighbours": {"La1": "4 Ag (2 at 3.17 and 2 at 3.51 Å), 4 Zn at 3.22 Å and 4 La (2 at 3.44 and 2 at 3.76 Å)", "La2": "4 Zn (2 at 3.23 and 2 at 3.46 Å), 4 Ag at 3.23 Å and 4 La (2 at 3.44 and 2 at 3.76 Å)", "Ag": "8 La (2 at 3.17, 4 at 3.23 and 2 at 3.51 Å), 2 Zn at 3.22 Å and 2 Ag at 3.76 Å [distorted anticuboctahedron]", "Zn": "2 Ag at 3.22 Å and 8 La (4 at 3.22, 2 at 3.23 and 2 at 3.46 Å)"}, "shortest_distances_of_other_pairs_Å": {"Zn–Zn": 3.76}, "lowest_mixture_of_other_formulas": [{"formula": "La3AgZn2", "space_group": "P4/mmm", "share_of_atoms": 0.75, "formation_energy_eV_per_atom": -0.312, "structure_is_from": "Alexandria"}, {"formula": "LaAg", "space_group": "Pnma", "share_of_atoms": 0.25, "formation_energy_eV_per_atom": -0.268, "structure_is_by_analogy": true}], "energy_above_that_mixture_meV_per_atom": 7}, "notes_on_the_results": {"notes": ["Another structure of this formula, one built by analogy with a form of Tb₂AgZn, in space group P4/mmm, lies 4 meV per atom below the crystal, which counts as a tie, and its volume is about 3% larger.", "No lower state came from starting with parallel or opposed spins."]}, "run_times": {"relaxation_and_ground_state": ["The learned potential PET-MAD, first guess at the structure, which DFT may not use (4 atoms): 15 s on 4 vCPUs (AMD EPYC).", "r²SCAN single point, 12 runs: from 9 s (4 atoms, 300 k-points, light settings) to 48 s (8 atoms, 168 k-points, spin-polarised, light settings) on 4 vCPUs (Intel Xeon), summing to 4.7 min.", "r²SCAN relaxation (4 atoms, 350 k-points, 5 steps): 23 s on 4 vCPUs (Intel Xeon).", "r²SCAN relaxation (4 atoms, 1,980 k-points, 6 steps): 15 s on 16 vCPUs (AMD EPYC).", "r²SCAN single point with band energies (4 atoms, 420 k-points, bands at 355 k-points): 27 s on 4 vCPUs (Intel Xeon).", "Together these used 27 vCPU-minutes."]}}